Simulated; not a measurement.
{"formula": "Y5RuPd4", "space_group": "P4/mmm", "property": "relaxed structure and formation energy", "method": {"name": "r²SCAN", "program": "dft", "known_error": "On alloys and other crystals with few anions or none in our tests, it missed measured formation enthalpies by 0.05 eV per atom and volumes by 1.5% on average. Its competing phases and elements may have used any of our builds. Put on one zero, their energies agreed within 0.13 meV per atom in nine of ten, but about one magnetic run in fifty ended in another state."}, "notes": ["A learned potential took the relaxation's first steps, and DFT finished it. No distortion of lower symmetry was looked for, except any that an order of spins or orbitals brings, so the crystal may be unstable against one.", "The hull is built from a list of measured and predicted phases of these elements, in the same method. Most of those were relaxed by a learned potential and then loosely by DFT, which in a few left the potential's cell as it was.", "In our tests the cohesive energies of 22 transition metals missed by 0.4 eV per atom on average, and a compound carries its elements' errors in proportion.", "The states at the Fermi level are averaged over about 0.1 eV.", "A label such as Y1 counts that element's sites, in the structure's order.", "The formation energy is relative to hcp Y (ferromagnetic in r²SCAN, unlike the real metal; the moments lower that metal by about 40 meV per Y atom), hcp Ru and fcc Pd (ferromagnetic in r²SCAN, unlike the real metal; the moments lower that metal by about 10 meV per Pd atom).", "Our list of phases has no other structure of this formula, so none was compared."], "values": {"formation_energy_eV_per_atom": -0.8, "energy_above_hull_meV_per_atom": 19, "cohesive_energy_eV_per_atom": 5.13, "band_gap_eV": 0.0, "states_at_fermi_level_per_eV_per_atom": 0.47, "unenhanced_sommerfeld_coefficient_mJ_per_K2_per_mol_of_atoms": 1.11, "density_g_per_cm3": 7.68, "volume_Å3_per_atom": 21.0, "magnetic_order": "none", "dimensions_of_bonding": 3, "is_polar": false, "nearest_neighbours_Å": {"Y–Ru": 2.95, "Y–Pd": 3.0}, "neighbours": {"Y1": "8 Pd at 3.03 Å and 6 Y (4 at 3.46 and 2 at 3.54 Å)", "Y2": "8 Pd (4 at 3.00 and 4 at 3.02 Å) and 6 Y (4 at 3.46, 1 at 3.54 and 1 at 3.57 Å)", "Y3": "4 Ru at 2.95 Å, 4 Pd at 3.06 Å and 6 Y (1 at 3.30, 4 at 3.46 and 1 at 3.57 Å)", "Ru": "8 Y at 2.95 Å, 4 Ru at 3.46 Å and 2 Pd at 3.48 Å", "Pd1": "8 Y (4 at 3.02 and 4 at 3.03 Å) and 6 Pd (4 at 3.46, 1 at 3.50 and 1 at 3.56 Å)", "Pd2": "8 Y (4 at 3.00 and 4 at 3.06 Å), 5 Pd (4 at 3.46 and 1 at 3.50 Å) and 1 Ru at 3.48 Å"}, "lowest_mixture_of_other_formulas": [{"formula": "YPd", "space_group": "Cmcm", "share_of_atoms": 0.6, "formation_energy_eV_per_atom": -0.921, "structure_is_from": "the Materials Project"}, {"formula": "Y2RuPd", "space_group": "P4/mmm", "share_of_atoms": 0.4, "formation_energy_eV_per_atom": -0.666, "structure_is_from": "OQMD"}], "energy_above_that_mixture_meV_per_atom": 19}, "structure": {"cell": {"a": 3.463, "c": 17.511}, "sites": [["Y", "1a", 0, 0, 0], ["Y", "2g", 0, 0, 0.2022], ["Y", "2g", 0, 0, 0.4058], ["Ru", "1d", 0.5, 0.5, 0.5], ["Pd", "2h", 0.5, 0.5, 0.1017], ["Pd", "2h", 0.5, 0.5, 0.3013]], "relaxed_in": "r²SCAN", "before_relaxation": {"source": "a calculated one from the Alexandria database", "space_group": "P4/mmm", "cell": {"a": 3.474, "c": 17.719}, "sites": [["Y", "1a", 0, 0, 0], ["Y", "2g", 0, 0, 0.2024], ["Y", "2g", 0, 0, 0.406], ["Ru", "1d", 0.5, 0.5, 0.5], ["Pd", "2h", 0.5, 0.5, 0.1012], ["Pd", "2h", 0.5, 0.5, 0.3011]]}}, "notes_on_the_results": {"notes": ["No lower state came from starting with parallel or opposed spins."]}, "run_times": {"relaxation_and_ground_state": ["The learned potential PET-MAD, first guess at the structure, which DFT may not use (10 atoms): 17 s on 4 vCPUs (AMD EPYC).", "r²SCAN single point, 9 runs (10 atoms): from 9 s (144 k-points, light settings) to 18 s (144 k-points, spin-polarised, light settings) on 4 vCPUs (AMD EPYC), summing to 2.0 min.", "r²SCAN single point, 4 runs (20 atoms, spin-polarised, light settings): from 12 s (81 k-points) to 19 s (72 k-points) on 16 vCPUs (AMD EPYC), summing to 59 s.", "r²SCAN relaxation (10 atoms, 256 k-points, 4 steps): 8 s on 16 vCPUs (AMD EPYC).", "r²SCAN single point with band energies (10 atoms, 256 k-points, bands at 130 k-points): 11 s on 16 vCPUs (AMD EPYC).", "Together these used 30 vCPU-minutes."]}}